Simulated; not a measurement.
{"formula": "EuGa2Se2S2", "space_group": "Cccm", "property": "refractive index and optical absorption", "method": {"name": "r²SCAN+rVV10 by independent particles, moved to HSE06's gap, without excitons, local fields, phonons or spin–orbit coupling", "program": "dft", "known_error": "We have no test on magnets, and in our tests on 54 other crystals with direct gaps over 1.2 eV, it missed the refractive index measured below the gap by 3% on average."}, "notes": ["The onsets share the error of HSE06's gap. In our tests on three rock-salt chalcogenides of divalent europium, HSE06's gap was 1 to 1.5 eV narrower than the measured one, and we have no test on its other compounds.", "The remaining notes are on the crystal's structure and ground state.", "r²SCAN can make the volume of a compound of divalent Eu 5% too small.", "r²SCAN puts europium's filled 4f states too high, so the real gap may be much wider than r²SCAN's.", "r²SCAN+rVV10 can choose the wrong magnetic order, or give one to a crystal that really has none."], "caution": "Some of these results are doubtful; see the notes after them.", "values": {"refractive_index_at_long_wavelengths": 2.32, "electronic_permittivity": 5.38, "refractive_index_at_589_nm": 2.48, "refractive_index_at_589_nm_by_polarisation": {"along a": 2.58, "along b": 2.36, "along c": 2.48}, "birefringence_at_long_wavelengths": 0.185, "birefringence_at_589_nm": 0.224, "abbe_number": null, "onset_of_direct_absorption_at_1_per_μm_eV": 2.24, "onset_above_band_gap_eV": 0.11, "onset_of_direct_absorption_at_10_per_μm_eV": 2.76, "direct_absorption_at_589_nm_per_μm": 0, "efficiency_of_an_ideal_solar_cell_0.5_μm_thick_by_direct_absorption_percent": 15.9}, "structure": {"cell": {"a": 6.154, "b": 10.471, "c": 10.572}, "sites": [["Eu", "4a", 0, 0, 0.25], ["Ga", "8l", 0.0061, 0.2648, 0], ["Se", "8k", 0.25, 0.25, 0.3274], ["S", "8l", 0.2276, 0.0846, 0]], "relaxed_in": "r²SCAN+rVV10", "starting_structure": "a calculated one, made by putting other elements into a structure from the Materials Project or the Crystallography Open Database and relaxing it with the learned potential PET-OMat"}, "ground_state": {"method": "r²SCAN+rVV10", "program": "dft", "energy_above_hull_meV_per_atom": 17, "magnetic_order": "antiferromagnetic", "kind_of_order_is_decided_in_this_method": false}, "notes_on_the_results": {"notes": ["Every transition is moved up by 1.88 eV, which makes the least direct gap 2.13 eV, as in HSE06. That is also its band gap.", "The transition across r²SCAN+rVV10's least direct gap is forbidden or nearly so: its Kane energy 2|p|²/m is under 0.01 eV. No transition at that point up to 3.0 eV higher has a mean Kane energy of 1 eV.", "Some polarisation reaches 1 per μm at 2.22 eV, and at 2.39 eV all of them do, a spread of 0.18 eV. By axis, it is first reached at 2.25 eV along a, 2.39 eV along b and 2.22 eV along c.", "Up to 9 eV, the mean ε₂, smoothed by 0.1 eV, has peaks of 1.7 at 2.8 eV and 10 at 8.0 eV.", "The mean index rises by 0.1769 from 656 to 486 nm, for an Abbe number of 8.3, which doesn't count, since the crystal absorbs at or near those wavelengths.", "Sunlight (AM1.5G) offers 11.9 mA/cm² above the band gap of 2.13 eV, of which a film 500 nm thick on a mirror, with no reflection at its front, absorbs 9.5. With only the radiative loss of a perfect absorber with that gap, a film's efficiency would be 15.9%. That is as uncertain as the absorption near the edge.", "The shift exceeds the gap that it corrects, so the strength of the absorption near the edge is uncertain. Where that absorption is strong, the index is uncertain too, even at long wavelengths. In a magnet one shift for all transitions is crude, and those within an ion's own shell, which colour many such crystals, are missing. r²SCAN+rVV10 misplaces the f levels of Eu, so the transitions from or to them are unreliable.", "The remaining notes are on the crystal's structure and ground state.", "The magnetic order is undecided, since the lowest states are too close to rank with confidence.", "The gap depends on the order: in r²SCAN+rVV10 and on the same k-points, another state, with a net moment of 7.0 μB per formula unit, has a gap that is 0.07 eV narrower."]}, "run_times": {"this_property": ["HSE06 single point with band energies (28 atoms, 12 k-points, bands at 4 k-points, spin-polarised): 92 s on 32 vCPUs (Intel Xeon).", "r²SCAN+rVV10 single point with independent-particle optics (28 atoms, 54 k-points, 347 bands, k·p interpolation between the k-points, spin-polarised): 5.9 min on 16 vCPUs (Intel Xeon).", "r²SCAN+rVV10 single point with independent-particle optics (28 atoms, 54 k-points, 1 k-point for the optics, 83 empty bands, spin-polarised): 1.8 min on 16 vCPUs (Intel Xeon).", "Together these used 2.8 vCPU-hours."]}}